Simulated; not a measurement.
{"formula": "In3AsS3", "space_group": "Cm", "property": "Seebeck coefficient against doping and temperature", "of": {"carriers": "electrons"}, "method": {"name": "Boltzmann equation at a constant relaxation time, on r²SCAN's bands with spin–orbit coupling and without rVV10", "program": "The DFT code and BoltzTraP2 26.3.1", "known_error": "In our tests on 18 doped crystals with gaps under 1 eV in r²SCAN, it missed 76 measured coefficients by 24 μV/K in the median, and nine in ten by under 100."}, "notes": ["BoltzTraP2 interpolated the bands from 441 k-points that symmetry leaves distinct, and misses further points near the edges by about 1 meV.", "Each mass is that of one parabolic band with as many electrons and the same conductivity or Seebeck coefficient. Those are of the electrons alone, and count the undoped crystal's own among them.", "The values without an axis are for grains of all orientations side by side. In so low a symmetry the axes are the conductivity's principal ones, which are found anew at each doping and temperature.", "While one sign of carrier conducts, the coefficient depends on how the relaxation time changes with energy, and not on its length. The second set of values has scattering in proportion to the density of states, which in doped crystals missed measurements by more, nearly always falling short, and sometimes had the wrong sign.", "The highest power factor is sought among the dopings of 10¹⁷ to 10²¹ per cm³ that give the coefficient the carriers' own sign, and leave the Fermi level within 0.5 eV of the gap.", "Doping only moves the Fermi level in the static crystal's bands, which is crude at 10²¹ per cm³. Phonon drag and polarons are left out, and whether the crystal can be so doped or so heated isn't calculated."], "caution": "Some of these results are doubtful; see the notes after them.", "values": {"net_doping_per_cm3": [1e+18, 1e+19, 1e+20, 1e+21], "seebeck_coefficient_microvolt_per_K": {"300 K": [-253, -95, -27, null], "600 K": [-345, -164, -54, null], "900 K": [-364, -215, -81, null]}, "seebeck_coefficient_with_scattering_by_density_of_states_microvolt_per_K": {"300 K": [-201, -56, -5, null], "600 K": [-286, -110, -12, null], "900 K": [-326, -152, -22, null]}, "seebeck_coefficient_by_axis_microvolt_per_K": {"best conducting": {"300 K": [-252, -94, -27, null], "600 K": [-344, -163, -54, null], "900 K": [-328, -214, -83, null]}, "second": {"300 K": [-254, -95, -27, null], "600 K": [-346, -165, -54, null], "900 K": [-391, -216, -82, null]}, "third": {"300 K": [-254, -95, -26, null], "600 K": [-346, -165, -52, null], "900 K": [-386, -216, -77, null]}}, "conductivity_over_relaxation_time_1e18_per_ohm_m_s": {"300 K": [0.18, 1.6, 11, null], "600 K": [0.16, 1.5, 11, null], "900 K": [0.17, 1.4, 10, null]}, "conductivity_over_relaxation_time_by_axis_1e18_per_ohm_m_s": {"best conducting": {"300 K": [0.22, 2.0, 13, null], "600 K": [0.2, 1.8, 13, null], "900 K": [0.21, 1.7, 12, null]}, "second": {"300 K": [0.18, 1.7, 12, null], "600 K": [0.17, 1.6, 11, null], "900 K": [0.18, 1.5, 11, null]}, "third": {"300 K": [0.13, 1.2, 8.3, null], "600 K": [0.12, 1.1, 8.0, null], "900 K": [0.12, 1.0, 7.7, null]}}, "undoped_seebeck_coefficient_microvolt_per_K": {"600 K": -420, "900 K": -286}, "undoped_seebeck_coefficient_with_scattering_by_density_of_states_microvolt_per_K": {"600 K": -621, "900 K": -409}, "undoped_seebeck_coefficient_by_axis_microvolt_per_K": {"best conducting": {"600 K": -188, "900 K": -112}, "second": {"600 K": -662, "900 K": -464}, "third": {"600 K": -604, "900 K": -427}}, "undoped_conductivity_over_relaxation_time_1e18_per_ohm_m_s": {"600 K": 0.0036, "900 K": 0.071}, "undoped_conductivity_over_relaxation_time_by_axis_1e18_per_ohm_m_s": {"best conducting": {"600 K": 0.0052, "900 K": 0.1}, "second": {"600 K": 0.0032, "900 K": 0.064}, "third": {"600 K": 0.0023, "900 K": 0.046}}, "undoped_carriers_of_each_sign_per_cm3": {"600 K": 1.8e+16, "900 K": 4.1e+17}, "fermi_level_above_the_conduction_band_bottom_eV": {"300 K": [0.0, 0.1, 0.39, null], "600 K": [-0.07, 0.07, 0.38, null], "900 K": [-0.16, 0.03, 0.37, null]}, "conductivity_mass_in_electron_masses": {"300 K": [0.16, 0.17, 0.26, null], "600 K": [0.17, 0.19, 0.26, null], "900 K": [0.19, 0.2, 0.27, null]}, "seebeck_mass_in_electron_masses": {"300 K": [0.15, 0.16, 0.19, null], "600 K": [0.16, 0.16, 0.2, null], "900 K": [0.17, 0.17, 0.2, null]}, "highest_power_factor_over_relaxation_time_1e10_W_per_m_K2_s": {"300 K": 1.5, "600 K": 4.2, "900 K": 7.5}, "doping_at_that_power_factor_per_cm3": {"300 K": 5e+18, "600 K": 2e+19, "900 K": 3e+19}, "seebeck_coefficient_at_that_power_factor_microvolt_per_K": {"300 K": -134, "600 K": -137, "900 K": -134}, "gap_of_these_bands_eV": 0.77}, "structure": {"cell": {"a": 13.635, "b": 4.058, "c": 7.06, "beta": 101.59}, "sites": [["In", "2a", 0, 0, 0], ["In", "2a", 0.2192, 0, 0.7627], ["In", "2a", 0.4801, 0, 0.4857], ["As", "2a", 0.4142, 0, 0.8036], ["S", "2a", 0.1797, 0, 0.0798], ["S", "2a", 0.6669, 0, 0.5459], ["S", "2a", 0.917, 0, 0.2902]], "relaxed_in": "r²SCAN+rVV10", "starting_structure": "a calculated one, made by putting other elements into a structure from the Materials Project or the Crystallography Open Database and relaxing it with the learned potential PET-OMat"}, "ground_state": {"method": "r²SCAN+rVV10", "program": "dft", "energy_above_hull_meV_per_atom": 73, "magnetic_order": "none"}, "notes_on_the_results": {"notes": ["The undoped crystal's own electrons and holes change the coefficient by 10 μV/K or more up to 10¹⁸ per cm³ at 900 K, and the second set's often at heavier doping and lower temperature too. Those values hang on the gap, and on giving electrons and holes the same relaxation time. r²SCAN usually makes a gap too narrow. HSE06 gives these bands a gap of 1.25 eV.", "The bands have a gap of 0.77 eV, against a gap of 0.78 eV without spin–orbit coupling.", "Within 0.3 eV of their bottom, the conduction bands have minima at Γ (one valley).", "The undoped values hang on the gap, and the coefficient above all on the assumption that electrons and holes have the same relaxation time. At 600 K they hold only for a perfect crystal, since a real one's defects can outnumber so few carriers. At 300 K the gap is too wide for the sums to give them.", "A null Seebeck coefficient at one doping is where the Fermi level would lie over 0.5 eV beyond the gap, which wasn't calculated.", "The remaining notes are on the crystal's structure and ground state.", "At its size, the gap in r²SCAN+rVV10 is typically 20 to 40% too narrow, by our tests, and can be under half the real one."]}, "run_times": {"this_property": ["r²SCAN single point, 2 runs (7 atoms): 7 s (60 k-points) and 16 s (225 k-points) on 4 vCPUs (AMD EPYC).", "r²SCAN single point with band energies (7 atoms, 128 k-points, bands at 181 k-points): 12 s on 16 vCPUs (AMD EPYC).", "r²SCAN single point with band energies (7 atoms, 128 k-points, bands at 16 k-points): 18 s on 4 vCPUs (AMD EPYC).", "r²SCAN+SOC single point with band energies, 4 runs (7 atoms, 96 k-points): from 10 s (bands at 12 k-points) to 49 s (bands at 256 k-points) on 16 vCPUs (AMD EPYC), summing to 1.7 min.", "BoltzTraP2, band interpolation and Boltzmann transport (7 atoms, 12 bands, 441 irreducible k-points): 38 s on 4 vCPUs (AMD EPYC).", "BoltzTraP2, band interpolation and search for valleys (7 atoms, 12 bands, 441 irreducible k-points): 24 s on 4 vCPUs (AMD EPYC).", "Together these used 38 vCPU-minutes."]}}